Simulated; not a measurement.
{"formula": "Co2NiIr", "space_group": "P2/m", "property": "magnetocrystalline anisotropy and orbital moments", "method": {"name": "r²SCAN with spin–orbit coupling, in the projected form, by second variation, summed by tetrahedra, without the spins' canting", "program": "dft", "known_error": "On 20 ferromagnetic metals in our tests, given their measured structures and orders, it had the measured easy direction for 16 and the anisotropy constant within a factor of two for 10, but another order can reverse its sign. r²SCAN has no unique form for spins that can tilt. On 60 random magnets with small cells, in the DFT code but with smearing, older PAW data and coarser k-meshes, the spin–orbit part in its multicollinear form, which we trust less, differed from the projected form's by a median of 21%, and had the other sign for 6."}, "notes": ["The anisotropy field is 2K/M, the magnetic hardness is √(K/μ₀M²), and the bound on the energy product is for a coercivity as large as that field.", "With so heavy an element, second variation can be a third off a self-consistent result.", "The anisotropy is for 0 K, and includes the dipolar energy. We haven't tested the orbital moments against measurements.", "An element's sites are numbered as they come in the structure.", "The remaining notes are on the crystal's structure and ground state.", "r²SCAN puts the magnetic metals Cr, Fe and Co too low in energy beside many of their compounds, so one that has been made can seem unstable, most of all where that element is among its competing phases.", "r²SCAN can give a metal moments that are too large, or that the real one lacks, and can choose the wrong order."], "structure": {"cell": {"a": 4.362, "b": 2.599, "c": 4.393, "beta": 108.28}, "sites": [["Co", "1a", 0, 0, 0], ["Co", "1e", 0.5, 0.5, 0], ["Ni", "1f", 0, 0.5, 0.5], ["Ir", "1g", 0.5, 0, 0.5]], "relaxed_in": "r²SCAN", "starting_structure": "a calculated one from the Alexandria database"}, "values": {"anisotropy_constant_MJ_per_m3": 4.87, "anisotropy_energy_meV_per_magnetic_atom": 0.48, "easy_axis": "[0.45 0 1]", "hard_axis": "b", "direction_is_clear_of_the_k_point_error": true, "anisotropy_field_T": 9.8, "magnetic_hardness_parameter": 1.98, "bound_on_the_energy_product_kJ_per_m3": 310, "spin_magnetisation_T": 1.25, "orbital_moments_μB": {"spins along [0.45 0 1]": {"Co1": 0.095, "Co2": 0.09, "Ni": 0.028, "Ir": 0.074}, "spins along [1 0 −0.16]": {"Co1": 0.096, "Co2": 0.074, "Ni": 0.046, "Ir": 0.079}}}, "ground_state": {"method": "r²SCAN", "program": "dft", "energy_above_hull_meV_per_atom": 43, "magnetic_order": "ferromagnetic"}, "notes_on_the_results": {"notes": ["Spin–orbit coupling is added to the collinear state by second variation. In r²SCAN the spin moments within atomic spheres are Co1 2.12, Co2 1.95, Ni 0.66, Ir 0.61 μB. The magnetic atoms are taken to be those of Co1, Co2 and Ni.", "The easiest direction is [0.45 0 1]. Spins along [1 0 −0.16] cost 0.48 meV per magnetic atom more, and along b, the hardest, 0.81. The barrier between the first two is K = 4.87 MJ/m³, to within about 0.29 from the k-points and how they are summed.", "In meV per magnetic atom, the energy along [1 0 −0.16] less that along [0.45 0 1] is made of +0.45 from spin–orbit coupling in second variation with smearing, +0.04 from removing the smearing and −0.01 from the dipolar fields between the atoms (without a sample's shape). Half the change in each element's spin–orbit energy is Co −0.14, Ni +0.04, Ir +0.47. That splits what two elements cause together equally between them, and would add up to the first part if second order were exact.", "Orbital moments are means over a site's atoms, projected on orthogonalised (Löwdin) atomic orbitals, in second variation, and positive where parallel to the atom's spin.", "The dipolar part is summed over the spin density of the run without spin–orbit coupling. It leaves out each atom's field on itself, taking an atom to be all the points that lie nearest to it.", "In its projected form, r²SCAN sees the spin density only along the direction that is being tested, so a tilt of the spins away from that direction has no exchange field. Symmetry lets the spins cant when they lie along some of these directions. The projected form leaves out the energy of that canting, which can exceed the whole anisotropy, and reverse its sign.", "The finest k-mesh has 23,328 points. The directions' energies are summed on it by tetrahedra, which have no smearing but converge more slowly with the k-mesh. The density, the spin and orbital moments and the elements' shares have a Gaussian smearing of 0.1 eV. The PAW data and the cutoff, of 627 eV, are the defaults of the DFT code."]}, "run_times": {"this_property": ["r²SCAN single point (4 atoms, 864 k-points, spin-polarised): 26 s on 4 vCPUs (Intel Xeon).", "NumPy and SciPy, dipolar sum over the spin density: 1 s on 4 vCPUs (Intel Xeon).", "r²SCAN single point with force-theorem magnetic anisotropy, continued from the converged state, 2 runs (4 atoms, 864 k-points, spin-polarised): 3.9 min (6,912-point k-mesh for the non-self-consistent bands) and 9.2 min (23,328-point k-mesh for the non-self-consistent bands) on 4 vCPUs (Intel Xeon).", "Together these used 54 vCPU-minutes."]}}